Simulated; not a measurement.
{"formula": "LaSc3(BO3)4", "space_group": "R32", "property": "elastic stiffness", "method": {"name": "r²SCAN, from the stresses under strains of about 1% with the atoms relaxed, at 0 K", "program": "dft", "known_error": "In our tests of r²SCAN on semiconductors and insulators without moments, the bulk modulus was typically 6% from the measured one (167 crystals), and the shear modulus 4%, mostly too high (57)."}, "notes": ["The constants are the independent ones, in Voigt's notation, with x along a and y in the plane of a and b.", "The first three moduli are a polycrystal's, as Hill's means of Reuss's and Voigt's bounds, and they give the sound speeds and the Debye temperature. The hydrostatic bulk modulus is a single crystal's, in the limit of zero pressure. The minimum conductivity is Cahill's estimate of what vibrations alone would carry in the same solid fully disordered, at high temperature, and isn't the crystal's.", "An elastically stable crystal can still have unstable vibrations.", "The remaining notes are on the crystal's structure and ground state.", "The gap in r²SCAN is typically 20 to 30% too narrow, by our tests."], "caution": "Some of these results are doubtful; see the notes after them.", "structure": {"cell": {"a": 9.836, "c": 7.97}, "sites": [["La", "3a", 0, 0, 0], ["Sc", "9d", 0.4513, 0, 0], ["B", "3b", 0, 0, 0.5], ["B", "9e", 0.5508, 0, 0.5], ["O", "9e", 0.1403, 0, 0.5], ["O", "9e", 0.4106, 0, 0.5], ["O", "18f", 0.0207, 0.8075, 0.1824]], "relaxed_in": "r²SCAN", "starting_structure": "a calculated one from the Materials Project"}, "values": {"bulk_modulus_GPa": 160, "shear_modulus_GPa": 47.3, "young_modulus_GPa": 129, "poisson_ratio": 0.37, "elastically_stable": true, "elastic_constants_GPa": {"C11": 295, "C12": 160, "C13": 106, "C33": 180, "C44": 44.9, "C14": 33.9}, "density_g_per_cm3": 3.8, "hydrostatic_bulk_modulus_GPa": 152, "bulk_modulus_bounds_GPa": [152, 169], "shear_modulus_bounds_GPa": [36.6, 58.0], "universal_anisotropy_index": 3.0, "bulk_over_shear_modulus": 3.39, "young_moduli_along_x_y_z_GPa": [134, 134, 131], "linear_compressibilities_along_x_y_z_per_TPa": [1.24, 1.24, 4.08], "longitudinal_sound_speed_km_per_s": 7.67, "transverse_sound_speed_km_per_s": 3.53, "mean_sound_speed_km_per_s": 3.98, "debye_temperature_K": 530, "minimum_lattice_thermal_conductivity_W_per_m_K": 1.6}, "measured": ["Measured on LaSc3(BO3)4 (monoclinic, C2/c): density 3.8 g/cm³ (single crystal, undoped).", "Measured on LaSc3(BO3)4 (phase not stated): density 3.8 g/cm³ (single crystal)."], "ground_state": {"method": "r²SCAN", "program": "dft", "energy_above_hull_meV_per_atom": 0, "magnetic_order": "none"}, "notes_on_the_results": {"notes": ["The crystal is so anisotropic that its polycrystal's shear modulus, and what follows from that, is only a rough guide."]}, "run_times": {"this_property": ["r²SCAN relaxation in a fixed cell for the elastic constants, 5 runs (20 atoms, 100 k-points): from 13 s (3 steps) to 84 s (8 steps) on 16 vCPUs, summing to 4.8 min."]}}